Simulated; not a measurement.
{"formula": "NiZn2", "space_group": "Cmcm", "property": "electric field gradients and quadrupole couplings", "method": {"name": "r²SCAN", "program": "our DFT code", "known_error": "In our tests on 74 crystals, 83 quadrupole couplings of various elements lay typically 10% from the measured ones, and within 25% four times in five, though small ones can be far off."}, "notes": ["The gradients are for atoms at rest. Vzz is the tensor's principal value of largest size. A coupling is the size of eQVzz/h, for the isotope's tabulated quadrupole moment Q (Stone, IAEA, INDC(NDS)-0833, 2021). A site's number counts its element's sites in the structure's order.", "The gradient at Ni is less sure than the known error says. In our repeats of gradients over 0.3 × 10²¹ V/m² that passed our other checks, our DFT code's and VASP's sizes differed by over a quarter at 17 of 48 sites of Ni and 12 of 44 of Ir, against 4% of all others."], "caution": "Some of these results are doubtful; see the notes after them.", "structure": {"cell": {"a": 3.329, "b": 11.558, "c": 3.819}, "sites": [["Ni", "4c", 0, 0.0861, 0.25], ["Zn", "4c", 0, 0.424, 0.25], ["Zn", "4c", 0, 0.7519, 0.25]], "relaxed_in": "r²SCAN", "starting_structure": "a calculated one from the Alexandria database"}, "values": {"sites": {"Ni": {"Vzz_1e21_V_per_m2": 1.22, "asymmetry": 0.29, "isotope": "61Ni", "quadrupole_coupling_size_MHz": 4.77, "highest_NQR_line_MHz": 2.42}, "Zn1": {"Vzz_1e21_V_per_m2": 2.42, "asymmetry": 0.1, "Vzz_axis": "along b", "isotope": "67Zn", "quadrupole_coupling_size_MHz": 7.13, "highest_NQR_line_MHz": 2.14}, "Zn2": {"Vzz_1e21_V_per_m2": -2.26, "asymmetry": 0.69, "Vzz_axis": "along b", "isotope": "67Zn", "quadrupole_coupling_size_MHz": 6.66, "highest_NQR_line_MHz": 1.86}}}, "ground_state": {"method": "r²SCAN", "program": "our DFT code", "energy_above_hull_meV_per_atom": 31, "magnetic_order": "none"}, "notes_on_the_results": {"notes": ["At Ni, a coarser mesh of k-points may change the gradient by up to a quarter, or by 0.04 × 10²¹ V/m² where it is small."]}, "run_times": {"this_property": ["Our DFT code, r²SCAN single point with electric field gradients (6 atoms, 5,346 k-points): 16 s on 16 vCPUs (AMD EPYC).", "Our DFT code, r²SCAN single point with electric field gradients (6 atoms, 2,646 k-points): 32 s on 4 vCPUs (AMD EPYC).", "Together these used 6.4 vCPU-minutes."]}}